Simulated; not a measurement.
{"formula": "Ta3Pt", "space_group": "Pm-3n", "property": "orbital make-up of the electronic states", "method": {"name": "r²SCAN, with Löwdin's projections of the states", "program": "our DFT code", "known_error": "In our tests on 61 crystals, our DFT code and VASP agreed within 0.05 eV on a centre and 1 point on a share nine times in ten, but another choice of orbitals often changes a share by 10 to 60% of itself, and typically moves a centre by 0.1 eV, or by 0.3 for an early metal's d and 0.7 for a metal's p."}, "notes": ["Our DFT code projects the states on free atoms' orbitals, made orthogonal by Löwdin's method, and our own script averages over energy, so counts and shares are approximate.", "A shell's centre is the mean energy of the middle 80% of its filled states, over all its element's atoms, and its marks are the means around their 10% and 90% points. Its count includes its share of the bonds, so a formally empty shell has one too.", "Energies are from the Fermi level, and states are counted down to −12 eV, or −17 for Ta 5d. A shell may have gaps between its marks, so its centre is a mean and needn't be a level. Weight in a distant band can pull a mark far out, and the centre too.", "Densities of states are of both spins, and are converged to about 5%, except beside narrow peaks and in dips. Those at the Fermi level are averaged over about 0.1 eV, so beside a steep edge they take in its tail.", "The rest of the states lies in shells that aren't named, such as most elements' outer s, or in no orbital, as between the atoms. Most metals' empty p shells aren't projected on, so their neighbours' counts and shares take in part of that weight.", "These states are calculated without spin–orbit coupling, which would split Pt 5d and Ta 5d."], "values": {"filled_shells": {"Ta 5d": {"electrons_per_atom": 4.0, "centre_eV": -2.68, "lower_mark_eV": -5.6, "upper_mark_eV": -0.8}, "Pt 5d": {"electrons_per_atom": 8.7, "centre_eV": -4.71, "lower_mark_eV": -5.8, "upper_mark_eV": -2.5}}, "states_at_the_fermi_level_per_eV_per_atom": 1.23, "mean_states_per_eV_per_atom_in_ranges_from_the_fermi_level": {"−1.5 to 0 eV": 0.62, "−0.3 to 0 eV": 0.65, "0 to 0.3 eV": 1.43, "0 to 1.5 eV": 0.82}, "shares_at_the_fermi_level_percent": {"Ta 5d": 78, "Pt 5d": 12, "the rest": 10}, "states_at_the_fermi_level_per_eV_per_atom_of_its_element": {"Ta 5d": 1.27, "Pt 5d": 0.6}}, "structure": {"cell": {"a": 5.164}, "sites": [["Ta", "6c", 0.25, 0, 0.5], ["Pt", "2a", 0, 0, 0]], "relaxed_in": "r²SCAN", "starting_structure": "a calculated one from the Alexandria database"}, "ground_state": {"method": "r²SCAN", "program": "our DFT code", "energy_above_hull_meV_per_atom": 0, "magnetic_order": "none"}, "notes_on_the_results": {"notes": ["Within 1.5 eV of the Fermi level the density of states, per eV and atom and averaged over about 0.1 eV, is highest (1.66) at +0.10 eV. It stays above half of that from −0.08 to +0.33 eV. Within 1.5 eV of the Fermi level it is lowest (0.21) at the upper end of that range."]}, "run_times": {"this_property": ["Our DFT code, r²SCAN single point with density of states (8 atoms, 7×7×7 k-mesh, 13×13×13 k-mesh for the density of states): 16 s on 4 vCPUs (AMD EPYC)."]}}